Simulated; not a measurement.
{"formula": "In3Ga11", "space_group": "Immm", "property": "orbital make-up of the electronic states", "method": {"name": "r²SCAN, with Löwdin's projections of the states", "program": "our DFT code", "known_error": "In our tests on 61 crystals, our DFT code and VASP agreed within 0.05 eV on a centre and 1 point on a share nine times in ten, but another choice of orbitals often changes a share by 10 to 60% of itself, and typically moves a centre by 0.1 eV, or by 0.3 for an early metal's d and 0.7 for a metal's p."}, "notes": ["Our DFT code projects the states on free atoms' orbitals, made orthogonal by Löwdin's method, and our own script averages over energy, so counts and shares are approximate.", "A shell's centre is the mean energy of the middle 80% of its filled states, over all its element's atoms, and its marks are the means around their 10% and 90% points. Its count includes its share of the bonds, so a formally empty shell has one too.", "Energies are from the Fermi level, and states are counted down to −17 eV. A shell may have gaps between its marks, so its centre is a mean and needn't be a level. Weight in a distant band can pull a mark far out, and the centre too.", "Densities of states are of both spins, and are converged to about 5%, except beside narrow peaks and in dips. Those at the Fermi level are averaged over about 0.1 eV, so beside a steep edge they take in its tail.", "The rest of the states lies in shells that aren't named, such as most elements' outer s, or in no orbital, as between the atoms.", "These states are calculated without spin–orbit coupling, which would split In 5p."], "caution": "The crystal's structure or ground state is in some doubt; see the notes after the results.", "structure": {"cell": {"a": 4.836, "b": 8.982, "c": 12.975}, "sites": [["In", "2a", 0, 0, 0], ["In", "4i", 0, 0, 0.2737], ["Ga", "2d", 0.5, 0, 0.5], ["Ga", "4h", 0, 0.1536, 0.5], ["Ga", "8l", 0, 0.2892, 0.1454], ["Ga", "8l", 0, 0.357, 0.3528]], "relaxed_in": "r²SCAN", "starting_structure": "a calculated one from the Alexandria database"}, "values": {"filled_shells": {"In 5s": {"electrons_per_atom": 1.3, "centre_eV": -3.94, "lower_mark_eV": -8.2, "upper_mark_eV": -0.9}, "In 5p": {"electrons_per_atom": 1.3, "centre_eV": -4.35, "lower_mark_eV": -9.5, "upper_mark_eV": -0.6}, "Ga 4s": {"electrons_per_atom": 1.2, "centre_eV": -5.67, "lower_mark_eV": -9.9, "upper_mark_eV": -1.4}, "Ga 4p": {"electrons_per_atom": 1.9, "centre_eV": -4.01, "lower_mark_eV": -8.8, "upper_mark_eV": -0.7}}, "states_at_the_fermi_level_per_eV_per_atom": 0.39, "mean_states_per_eV_per_atom_in_ranges_from_the_fermi_level": {"−1.5 to 0 eV": 0.38, "−0.3 to 0 eV": 0.38, "0 to 0.3 eV": 0.41, "0 to 1.5 eV": 0.39}, "shares_at_the_fermi_level_percent": {"Ga 4p": 57, "Ga 4s": 19, "In 5p": 13, "In 5s": 9, "the rest": 2}, "states_at_the_fermi_level_per_eV_per_atom_of_its_element": {"In 5s": 0.16, "In 5p": 0.24, "Ga 4s": 0.094, "Ga 4p": 0.28}}, "ground_state": {"method": "r²SCAN", "program": "our DFT code", "energy_above_hull_meV_per_atom": 95, "magnetic_order": "none"}, "notes_on_the_results": {"notes": ["Within 1.5 eV of the Fermi level the density of states, per eV and atom and averaged over about 0.1 eV, is highest (0.43) at +1.45 eV. Within 1.5 eV of the Fermi level it is lowest (0.35) at −0.30 eV.", "The remaining notes are on the crystal's structure and ground state.", "Started from a learned potential's guess instead, DFT relaxes the crystal into another form, with space group Immm and 19.99 Å³ per atom, which is 15 meV per atom lower, and which the energy above the hull doesn't count.", "Another structure of this formula, one from Alexandria in space group Immm too but with its atoms arranged differently, lies 7 meV per atom below the crystal."]}, "run_times": {"this_property": ["Our DFT code, r²SCAN single point with density of states (14 atoms, 8×8×8 k-mesh, 16×16×16 k-mesh for the density of states): 1.9 min on 16 vCPUs (AMD EPYC)."]}}